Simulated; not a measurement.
{"stack_from_the_bottom_up": "Ru(0001) | about 3 H atoms per nm² | Ru(0001)", "subject": "The electrical resistance and the adhesion of a join that holds foreign atoms, such as an etch, a precursor or the air leaves, as at the floor of a via in a chip's wiring.", "series": ["Conductors on both sides of about 3 H atoms per nm² (what changes is the conductor)", "H between two crystals of Ru(0001) (what changes is its amount)", "About 3 foreign atoms per nm² between two crystals of Ru(0001) (what changes is their element)"], "method": {"structure": "Plane-wave PAW r²SCAN in our DFT code, at 0 K, with a smooth cutoff centred on 510 eV and no spin–orbit coupling. The slab has 92 atoms and 57 Å², with vacuum beyond it and a dipole correction. Its crystals share one plane lattice, at which each bulk was relaxed along the normal. Each lead's outer planes keep that bulk's spacing, and the upper ones move as one block. The rest was relaxed with 12 k-points in the plane and 0.2 eV of Gaussian smearing, without spin.", "search": "The learned potentials PET-MAD-XS and PET-MAD proposed forms, in 855 relaxations and short anneals. Those varied each crystal's translation and twin, the foreign atoms' places, and the number of each lead's atoms at its face (by whole formula units), which come from or go to its bulk. 4 of 4 independent searches ended within 0.01 J/m² of PET-MAD's lowest. r²SCAN relaxed 13 forms, and the lowest that kept both leads' crystals whole is given. The faces, their orientation and the repeat were chosen, and the foreign atoms were kept at the join and from forming a gas's molecules, so their loss wasn't tried.", "resistance": "Landauer transmission at zero bias between two semi-infinite perfect crystals, from plane-wave PAW DFT in our DFT code, in r²SCAN, PBEsol and LAK (the meta-GGA of Lebeda, Aschebrock and Kümmel), all on one structure. The junction's potential comes from a slab of 191 atoms, with about 15 Å or more of each crystal, k-points that span 38 Å or more, a Gaussian smearing of 0.1 eV and no search for lower electronic states. In r²SCAN and PBEsol the program then solved that slab again with Fermi–Dirac occupations at 300 K, on k-points that it chose for an error of 2% in the resistance (400 inequivalent ones in r²SCAN, where the table of runs counts the first run's). Each crystal's potential comes from a bulk run of its own. The plane waves fade out smoothly around 510 eV in r²SCAN, 480 eV in PBEsol and 570 eV in LAK. The conductance per area, G, is averaged over the electrons' energies at 300 K, with the atoms at rest, and is summed over 1,273 inequivalent k-points in r²SCAN, which the program refined. With G₁ and G₂ the perfect crystals' ballistic conductances, the specific resistance is 1/G − (1/G₁ + 1/G₂)/2, a formula that takes the arriving electrons' directions to be randomised. 1 fΩ m² is 10⁻¹⁵ Ω m².", "adhesion": "The work of separation is the least that was found for a cut at the join, with the foreign atoms free to take any place on either face, so a fast crack may need more. The leads' atoms only relax after each such move, though that can rebuild a face. None comes from or goes to the bulk on parting, so the faces keep any vacancies of the join. The potentials relaxed 690 partings, and r²SCAN their best 6. Those came from two independent searches, whose works agreed within 0.01 J/m². They tried other places for the foreign atoms only in cuts that ran among them or within about a plane of the nearest, though then from any depth, and only relaxed the other cuts. Each half keeps the stack's plane lattice, and was shaken and relaxed by r²SCAN, with no other search for reconstructions. The energies are single points with 28 k-points and 0.15 eV of smearing, extrapolated to none, each with a search for lower electronic states, which tries other magnetic orders in r²SCAN only. PBEsol and RPBE use r²SCAN's structures, scaled evenly to their own mean volume of the two leads."}, "checks_and_errors": {"resistance": "This method missed its lab check. On sharp joins of 27 pairs of elemental metals, the main method differed from the resistances measured in cold, mostly sputtered multilayers by a factor of 1.8 on average, with 16 too high, and several off by over threefold. A magnet counted by a quarter of the sum of its two spins' resistances. Without the 4 pairs that mix most in those samples the mean factor was 1.6. Where two pairs' measurements differ by over 75%, it ordered them rightly 83% of the time. Through a layer of h-BN it was many orders of magnitude under the one measurement, whose transferred sheet may not have been in clean contact. We found no usable measurement for a conducting liner, a residue or a compound's join. As a second code, SIESTA with TBtrans repeated 88 of our smaller junctions in PBEsol, on the same structures and by the same formula. Of those, 53 had a liner or residue, and 81 were drawn at random. It gave no result on 2 more. It hadn't finished 2 more. Our DFT code's whole resistance differed from SIESTA's by a median 1.9%, and by at most 17%.", "adhesion": "Works of adhesion missed our lab check, on 12 similar pairs, nearly all with Cu. Clean cells at 0 K differed from the measurements, most of which were made hot, by 99% of their size on average (10 too high).", "our_tests_of_these_stacks": "In 12 stacks, longer leads with refined k-points moved the resistance by under 4%, but by 9% through graphene. In eight, denser k-points moved the work by under 1%. The structure is far less sure. Nearly tied forms have differed twofold in resistance. In ten such joins a repeat of 1.6 to 2 times the area, with nearly the same amount, changed the resistance by a median 11% and by up to 33%. It changed the work by a median 11% and by up to 43%, except that the weakest join's doubled. Those changes include any misses of the searches. In 12 drawn at random, a search of twice the effort from another seed ended over 0.01 J/m² lower twice and higher twice, by up to 0.09 J/m² (about 4% of a typical work). ", "limits": "A join with foreign atoms is in the lowest form that was found with the conductors' faces free to rearrange, and not as a process would leave it. Leads of one conductor are aligned or twinned, so their clean join has no ordinary grain boundary and little or no resistance, whereas two conductors' has its own. The repeat is too small for wide islands. Semilocal functionals can make an oxide or a halide conduct too well."}, "layers_in_r²SCAN": {"lower Ru": {"crystal": "hcp", "surface_cells": 9, "principal_strains_in_the_plane_percent": [0.0, 0.0], "strain_along_the_normal_percent": 0.0}, "H": {"atoms": {"H": 2}, "atoms_per_nm2": 3.5, "range_of_their_heights_A": 4.3}, "upper Ru": {"crystal": "hcp", "surface_cells": 9, "principal_strains_in_the_plane_percent": [0.0, 0.0], "strain_along_the_normal_percent": 0.0, "least_angle_between_its_closest_rows_and_those_of_the_crystal_below_deg": 0}, "the_conductor's_atoms_at_the_join_beyond_two_perfect_faces": 0}, "resistance": {"by_method": {"r²SCAN": {"specific_resistance_fOhm_m2": 0.0366, "conductance_per_fOhm_m2": 1.588, "perfect_crystal's_ballistic_conductance_per_fOhm_m2": 1.69, "percent_of_channels_reflected": 5.81, "program's_estimate_of_the_k_sum's_error_in_the_conductance_percent": 0.7}, "PBEsol": {"specific_resistance_fOhm_m2": 0.0363, "conductance_per_fOhm_m2": 1.58, "perfect_crystal's_ballistic_conductance_per_fOhm_m2": 1.68, "percent_of_channels_reflected": 5.74, "program's_estimate_of_the_k_sum's_error_in_the_conductance_percent": 0.7}, "LAK": {"specific_resistance_fOhm_m2": 0.0364, "conductance_per_fOhm_m2": 1.596, "perfect_crystal's_ballistic_conductance_per_fOhm_m2": 1.69, "percent_of_channels_reflected": 5.81, "program's_estimate_of_the_k_sum's_error_in_the_conductance_percent": 1.0}}, "range_across_methods_as_percent_of_their_mean": 0.7, "what_it_adds_to_a_via_of_10_by_10_nm_in_r²SCAN_ohm": 0.366}, "adhesion": {"the weakest cut": {"work_of_separation_J_m2": {"r²SCAN": 5.11, "PBEsol": 5.52, "RPBE": 4.31}, "H_atoms_on_each_half": {"lower": 1, "upper": 1}, "outer_layers_of_each_relaxed_half_ending_at_its_face": {"lower": "9 Ru / 9 Ru / 1 H", "upper": "9 Ru / 9 Ru / 1 H"}, "work_functions_of_the_parted_faces_in_r²SCAN_eV": {"lower half": 5.06, "upper half": 5.03}}}, "other_low_forms": [{"r²SCAN_energy_over_the_given_form_J_m2": 0.004, "r²SCAN_specific_resistance_fOhm_m2": 0.0335}, {"r²SCAN_energy_over_the_given_form_J_m2": 0.004, "r²SCAN_specific_resistance_fOhm_m2": 0.0323}], "with_copper_for_comparison": {"Cu(111) | about 3 H atoms per nm² | Cu(111)": {"specific_resistance_fOhm_m2": {"r²SCAN": 0.0769, "PBEsol": 0.0709, "LAK": 0.0808}, "work_of_separation_J_m2": {"r²SCAN": 2.77, "PBEsol": 2.96, "RPBE": 1.95}}}, "bonds_and_charges_in_r²SCAN": {"H": {"its_atoms": {"H": {"atoms": 2, "mean_bader_charge_e": -0.23}}, "their_neighbours": {"H-Ru": {"shortest_A": 1.92, "within_2.11_A": {"for_each_atom": 6.0, "mean_A": 1.93}}}, "the_leads'_atoms_within_its_range_of_heights": {"Ru": {"atoms": 18, "mean_bader_charge_e": 0.02}}, "the_leads'_atoms_that_it_touches_beyond_that_range": {"Ru": {"atoms": 6, "mean_bader_charge_e": 0.02}}}, "the leads' deeper relaxed planes": {"lower Ru": {"Ru": {"atoms": 15, "mean_bader_charge_e": 0.0}}, "upper Ru": {"Ru": {"atoms": 15, "mean_bader_charge_e": 0.0}}}, "net_bader_charge_e_per_nm2": {"H": -0.8}}, "notes": ["From the bottom up, the repeat's layers of atoms around the H are 9 Ru / 9 Ru / 1 H / 9 Ru / 9 Ru / 1 H / 9 Ru / 9 Ru, with 2.1, 1.1, 1.1, 2.1, 1.1, 1.1 and 2.1 Å between their mean heights. The plane there that the fewest bonds between the leads' atoms cross has 100% as many as in the lower crystal, counting a bond as fading from 2.72 to 3.04 Å."], "structure": {"about": "The relaxed slab. Its first 18 atoms and its next 18 are perfect crystal, which the lower and the upper lead continue.", "cell_A": [[8.113, 0.0, 0.0], [-4.0565, 7.0261, 0.0], [0.0, 0.0, 33.0]], "atoms_A": [["Ru", 0.0, 0.0, 8.631], ["Ru", -1.352, 2.342, 8.631], ["Ru", -2.704, 4.684, 8.631], ["Ru", 2.704, 0.0, 8.631], ["Ru", 1.352, 2.342, 8.631], ["Ru", 0.0, 4.684, 8.631], ["Ru", 5.409, 0.0, 8.631], ["Ru", 4.057, 2.342, 8.631], ["Ru", 2.704, 4.684, 8.631], ["Ru", -2.704, 6.245, 6.5], ["Ru", 0.0, 1.561, 6.5], ["Ru", -1.352, 3.903, 6.5], ["Ru", 0.0, 6.245, 6.5], ["Ru", 2.704, 1.561, 6.5], ["Ru", 1.352, 3.903, 6.5], ["Ru", 2.704, 6.245, 6.5], ["Ru", 5.409, 1.561, 6.5], ["Ru", 4.057, 3.903, 6.5], ["Ru", 1.351, 3.905, 23.582], ["Ru", -0.001, 6.247, 23.582], ["Ru", 2.704, 1.563, 23.582], ["Ru", 4.056, 3.905, 23.582], ["Ru", 2.704, 6.247, 23.582], ["Ru", 5.408, 1.563, 23.582], ["Ru", -1.353, 3.905, 23.582], ["Ru", -2.705, 6.247, 23.582], ["Ru", -0.001, 1.563, 23.582], ["Ru", -0.001, 4.686, 25.713], ["Ru", 2.704, 0.002, 25.713], ["Ru", 1.351, 2.344, 25.713], ["Ru", 2.704, 4.686, 25.713], ["Ru", 5.408, 0.002, 25.713], ["Ru", 4.056, 2.344, 25.713], ["Ru", -2.705, 4.686, 25.713], ["Ru", -0.001, 0.002, 25.713], ["Ru", -1.353, 2.344, 25.713], ["Ru", -2.706, 6.244, 15.039], ["Ru", 0.0, 1.526, 15.059], ["Ru", -1.382, 3.919, 15.059], ["Ru", 0.0, 6.255, 15.04], ["Ru", 2.713, 1.554, 15.041], ["Ru", 1.382, 3.919, 15.059], ["Ru", 2.706, 6.244, 15.039], ["Ru", 5.399, 1.554, 15.041], ["Ru", 4.056, 3.904, 15.04], ["Ru", -4.057, 7.018, 12.898], ["Ru", 6.734, 2.327, 12.876], ["Ru", -2.712, 4.688, 12.898], ["Ru", 2.705, 0.0, 12.9], ["Ru", 1.378, 2.327, 12.876], ["Ru", 0.0, 4.714, 12.877], ["Ru", 5.408, 0.0, 12.9], ["Ru", 4.056, 2.342, 12.9], ["Ru", 2.711, 4.688, 12.898], ["Ru", -2.706, 6.244, 10.749], ["Ru", 0.0, 1.556, 10.748], ["Ru", -1.357, 3.906, 10.748], ["Ru", 0.0, 6.248, 10.748], ["Ru", 2.707, 1.559, 10.748], ["Ru", 1.357, 3.906, 10.748], ["Ru", 2.706, 6.244, 10.749], ["Ru", 5.406, 1.559, 10.748], ["Ru", 4.056, 3.905, 10.748], ["Ru", 0.0, 4.721, 17.153], ["Ru", 2.705, 0.004, 17.173], ["Ru", 1.381, 2.328, 17.153], ["Ru", 2.713, 4.693, 17.171], ["Ru", 5.407, 0.004, 17.173], ["Ru", 4.056, 2.344, 17.173], ["Ru", -2.714, 4.693, 17.171], ["Ru", -4.057, 7.019, 17.172], ["Ru", 6.731, 2.328, 17.153], ["Ru", 1.378, 3.921, 19.336], ["Ru", -0.001, 6.255, 19.314], ["Ru", 2.711, 1.559, 19.314], ["Ru", 4.056, 3.906, 19.312], ["Ru", 2.705, 6.247, 19.312], ["Ru", 5.401, 1.559, 19.314], ["Ru", -1.379, 3.921, 19.336], ["Ru", -2.706, 6.247, 19.312], ["Ru", -0.001, 1.533, 19.335], ["Ru", -0.001, 4.692, 21.464], ["Ru", 2.705, 0.003, 21.464], ["Ru", 1.356, 2.342, 21.465], ["Ru", 2.707, 4.688, 21.465], ["Ru", 5.406, 0.003, 21.464], ["Ru", 4.056, 2.343, 21.464], ["Ru", -2.708, 4.688, 21.465], ["Ru", -0.001, 0.0, 21.465], ["Ru", -1.358, 2.342, 21.465], ["H", -0.001, 3.124, 18.254], ["H", 0.0, 3.124, 13.958]]}, "run_times": ["r²SCAN relaxation of a bulk crystal, in our DFT code (2 atoms): 8 s on 8 vCPUs (AMD EPYC).", "r²SCAN relaxation of the bulk crystals on their common plane lattice, in our DFT code (2 atoms): 16 s on 8 vCPUs (AMD EPYC).", "search for the stack's forms with the learned potentials PET-MAD-XS and PET-MAD, 4 runs (92 atoms): 866 to 1,643 s each on 16 vCPUs (AMD EPYC, Intel Xeon).", "r²SCAN relaxation of the stack, in our DFT code, 13 runs (91 to 92 atoms): 254 to 1,037 s each on 16 vCPUs (AMD EPYC, Intel Xeon).", "r²SCAN single point of a strained bulk crystal, in our DFT code (2 atoms): 19 s on 8 vCPUs (AMD EPYC).", "r²SCAN single point, in our DFT code, 5 runs (37 to 92 atoms): 579 to 3,940 s each on 16 vCPUs (AMD EPYC, Intel Xeon).", "search for the weakest cut with the learned potentials PET-MAD-XS and PET-MAD, 2 runs (92 atoms): 95 to 169 s each on 16 vCPUs (AMD EPYC).", "r²SCAN relaxation of one of the parted halves, in our DFT code, 12 runs (37 to 55 atoms): 42 to 534 s each on 16 vCPUs (AMD EPYC, Intel Xeon).", "PBEsol relaxation of a bulk crystal, in our DFT code (2 atoms): 10 s on 8 vCPUs (AMD EPYC).", "PBEsol single point, in our DFT code, 3 runs (37 to 92 atoms): 406 to 1,029 s each on 16 vCPUs (Intel Xeon).", "RPBE relaxation of a bulk crystal, in our DFT code (2 atoms): 10 s on 8 vCPUs (AMD EPYC).", "RPBE single point, in our DFT code, 3 runs (37 to 92 atoms): 395 to 658 s each on 16 vCPUs (AMD EPYC, Intel Xeon).", "r²SCAN transmission in our DFT code, 3 runs (191 atoms): 2,113 to 4,164 s each on 32 vCPUs (Intel Xeon).", "r²SCAN transmission in our DFT code, 3 runs (191 atoms): 6,409 to 6,471 s each on one H100.", "PBEsol transmission in our DFT code (191 atoms): 1,457 s on 32 vCPUs (AMD EPYC).", "PBEsol transmission in our DFT code (191 atoms): 5,132 s on one H100.", "LAK transmission in our DFT code (191 atoms): 3,771 s on 32 vCPUs (AMD EPYC 9755).", "transmission in our DFT code, with no result as it passed its time limit: 7,204 s on one H100.", "transmission in our DFT code, with no result as it passed its time limit: 36,004 s on 32 vCPUs (Intel Xeon).", "LAK transmission in our DFT code (191 atoms): 537 s on one H100."]}